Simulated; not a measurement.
{"material": "amorphous Al₀.₈Zn₀.₂O₁.₄ on 4H-SiC", "family": "amorphous insulators on GaN and silicon carbide", "design": {"channel": "4H-SiC", "host": "Al", "guest": "Zn", "share": 0.2, "nitrogen": 0}, "what": "one periodic stack of amorphous Al₀.₈Zn₀.₂O₁.₄ and 4H-SiC(0001), with two interfaces", "formula": "Al40Zn10C120H24O82Si120", "method": "Quenched from the melt with the learned potential PET-MAD, and partly relaxed in r²SCAN with the channel's inner planes held. The barriers use this stack's line-up, HSE06 edges for the channel, and dielectric-dependent PBE0 edges for the vibrating glass. The channel is two mirrored halves, whose backs are capped with hydrogen and face each other across a gap.", "check_against_measurements": {"summary": "Barriers for holes were compared with 18 photoemission values from three groups, mostly of simple oxides on GaN. A change of insulator within one group's values was 0.63 eV off, against 1.03 eV for predicting no change, but among the metal oxides alone it was hardly better than predicting no change. Barriers for electrons failed the same check (1.6 eV off, no better than no change), and oxynitrides, the interface's own dipole and the other properties are unchecked.", "properties": {"barrier for holes": {"bar": "missed, with an error in a change of 0.63 eV, where 0.5 was allowed and predicting no change gives 1.03", "least_change_taken_as_resolved": "0.65 eV"}}, "failed": {"barrier for electrons": "an error in a change of 1.63 eV, against a bar of 0.50 and 1.60 for predicting no change"}}, "known_limit": "Against 12 measured cases on GaN and SiC, ten of this method's conduction edges were within about 0.8 eV, as often high as low. MgO's was about 3 eV too low, and that of an oxide of Al and Ti 1.5 eV too high. So a change in the barrier for electrons between insulators was no better than predicting none.", "caveats": ["By our own rule, a cell is partly crystallised if its cations' strongest Bragg peak is over half a perfect crystal's. Glassy ones have 0.15 to 0.4 of it, and some lie between.", "The hybrid's gaps of these glasses can miss those of real films by about 2 eV either way. Silica's is 9.9 eV against a measured 8.9 (Afanas'ev and Stesmans, 2000), and MgO's barriers on GaN are 2.3 eV for holes and 0.1 for electrons, against a measured 1.2 and 2.8 (Supardan and colleagues, 2019)."], "against_photoemission": "This very pair wasn't compared. In the check's Al₂O₃ on 4H-SiC, the insulator's conduction edge over the channel's valence edge is 0.82 eV below one group's measured value, and the barrier for holes is 0.71 eV above one group's measured value. This design may miss by another amount.", "quench_ps": 14.1, "partly_crystallised": false, "strongest_bragg_peak_of_the_cations": 0.391, "barriers_ev": {"electrons": 0.382, "holes": 2.934}, "r2scan_gap_at_one_k_point_ev": 3.038, "largest_force_left_ev_angstrom": 0.13, "structure_from_learned_potential": {"lattice_angstrom": [[9.228, 5.328, 0.0], [-9.228, 5.328, 0.0], [0.0, 0.0, 44.724]], "sites_fractional": [["Si", 0.0003, 0.5068, 0.6137], ["Si", 0.1668, 0.8357, 0.6129], ["Si", 0.9971, 0.0045, 0.6123], ["Si", 0.1678, 0.3365, 0.6124], ["Si", 0.3288, 0.667, 0.6127], ["Si", 0.3327, 0.1723, 0.6117], ["Si", 0.4964, 0.5023, 0.6119], ["Si", 0.6669, 0.8371, 0.6132], ["Si", 0.4974, 0.0049, 0.6138], ["Si", 0.6636, 0.3349, 0.6131], ["Si", 0.8259, 0.6667, 0.6143], ["Si", 0.8298, 0.1708, 0.6124], ["C", 0.165, 0.6694, 0.5982], ["C", 0.3315, 0.0037, 0.5988], ["C", 0.1653, 0.1693, 0.5981], ["C", 0.3316, 0.5025, 0.598], ["C", 0.498, 0.8363, 0.6002], ["C", 0.4999, 0.3373, 0.5984], ["C", 0.6634, 0.6689, 0.5987], ["C", 0.8307, 0.0037, 0.5984], ["C", 0.6637, 0.1693, 0.5985], ["C", 0.8314, 0.5021, 0.5998], ["C", 0.9965, 0.834, 0.6003], ["C", 0.9999, 0.3378, 0.5998], ["Si", 0.1662, 0.6669, 0.5564], ["Si", 0.333, 0.0005, 0.5565], ["Si", 0.1664, 0.167, 0.5562], ["Si", 0.3331, 0.5004, 0.5561], ["Si", 0.4997, 0.834, 0.5571], ["Si", 0.5003, 0.334, 0.5562], ["Si", 0.6662, 0.6671, 0.5565], ["Si", 0.8327, 0.0005, 0.5564], ["Si", 0.6659, 0.167, 0.5565], ["Si", 0.833, 0.5004, 0.557], ["Si", 0.9991, 0.833, 0.5571], ["Si", 0.0001, 0.3343, 0.5569], ["C", 0.1667, 0.5, 0.5425], ["C", 0.3333, 0.8333, 0.5425], ["C", 0.1667, 1.0, 0.5425], ["C", 0.3333, 0.3333, 0.5425], ["C", 0.5, 0.6667, 0.5425], ["C", 0.5, 0.1667, 0.5425], ["C", 0.6667, 0.5, 0.5425], ["C", 0.8333, 0.8333, 0.5425], ["C", 0.6667, 1.0, 0.5425], ["C", 0.8333, 0.3333, 0.5425], ["C", 0.0, 0.6667, 0.5425], ["C", 0.0, 0.1667, 0.5425], ["Si", 0.1667, 0.5, 0.5001], ["Si", 0.3333, 0.8333, 0.5001], ["Si", 0.1667, 1.0, 0.5001], ["Si", 0.3333, 0.3333, 0.5001], ["Si", 0.5, 0.6667, 0.5001], ["Si", 0.5, 0.1667, 0.5001], ["Si", 0.6667, 0.5, 0.5001], ["Si", 0.8333, 0.8333, 0.5001], ["Si", 0.6667, 1.0, 0.5001], ["Si", 0.8333, 0.3333, 0.5001], ["Si", 0.0, 0.6667, 0.5001], ["Si", 0.0, 0.1667, 0.5001], ["C", 0.1667, 0.6667, 0.486], ["C", 0.3333, 0.0, 0.486], ["C", 0.1667, 0.1667, 0.486], ["C", 0.3333, 0.5, 0.486], ["C", 0.5, 0.8333, 0.486], ["C", 0.5, 0.3333, 0.486], ["C", 0.6667, 0.6667, 0.486], ["C", 0.8333, 0.0, 0.486], ["C", 0.6667, 0.1667, 0.486], ["C", 0.8333, 0.5, 0.486], ["C", 0.0, 0.8333, 0.486], ["C", 0.0, 0.3333, 0.486], ["Si", 0.1667, 0.6667, 0.4438], ["Si", 0.3333, 0.0, 0.4438], ["Si", 0.1667, 0.1667, 0.4438], ["Si", 0.3333, 0.5, 0.4438], ["Si", 0.5, 0.8333, 0.4438], ["Si", 0.5, 0.3333, 0.4438], ["Si", 0.6667, 0.6667, 0.4438], ["Si", 0.8333, 0.0, 0.4438], ["Si", 0.6667, 0.1667, 0.4438], ["Si", 0.8333, 0.5, 0.4438], ["Si", 0.0, 0.8333, 0.4438], ["Si", 0.0, 0.3333, 0.4438], ["C", 1.0, 0.5, 0.4299], ["C", 0.1667, 0.8333, 0.4299], ["C", 0.0, 0.0, 0.4299], ["C", 0.1667, 0.3333, 0.4299], ["C", 0.3333, 0.6667, 0.4299], ["C", 0.3333, 0.1667, 0.4299], ["C", 0.5, 0.5, 0.4299], ["C", 0.6667, 0.8333, 0.4299], ["C", 0.5, 1.0, 0.4299], ["C", 0.6667, 0.3333, 0.4299], ["C", 0.8333, 0.6667, 0.4299], ["C", 0.8333, 0.1667, 0.4299], ["Si", 1.0, 0.5, 0.3876], ["Si", 0.1667, 0.8333, 0.3876], ["Si", 0.0, 0.0, 0.3876], ["Si", 0.1667, 0.3333, 0.3876], ["Si", 0.3333, 0.6667, 0.3876], ["Si", 0.3333, 0.1667, 0.3876], ["Si", 0.5, 0.5, 0.3876], ["Si", 0.6667, 0.8333, 0.3876], ["Si", 0.5, 1.0, 0.3876], ["Si", 0.6667, 0.3333, 0.3876], ["Si", 0.8333, 0.6667, 0.3876], ["Si", 0.8333, 0.1667, 0.3876], ["C", 0.1667, 0.6667, 0.3734], ["C", 0.3333, 0.0, 0.3734], ["C", 0.1667, 0.1667, 0.3734], ["C", 0.3333, 0.5, 0.3734], ["C", 0.5, 0.8333, 0.3734], ["C", 0.5, 0.3333, 0.3734], ["C", 0.6667, 0.6667, 0.3734], ["C", 0.8333, 0.0, 0.3734], ["C", 0.6667, 0.1667, 0.3734], ["C", 0.8333, 0.5, 0.3734], ["C", 0.0, 0.8333, 0.3734], ["C", 0.0, 0.3333, 0.3734], ["H", 0.1667, 0.6667, 0.3495], ["H", 0.3333, 0.0, 0.3495], ["H", 0.1667, 0.1667, 0.3495], ["H", 0.3333, 0.5, 0.3495], ["H", 0.5, 0.8333, 0.3495], ["H", 0.5, 0.3333, 0.3495], ["H", 0.6667, 0.6667, 0.3495], ["H", 0.8333, 0.0, 0.3495], ["H", 0.6667, 0.1667, 0.3495], ["H", 0.8333, 0.5, 0.3495], ["H", 0.0, 0.8333, 0.3495], ["H", 0.0, 0.3333, 0.3495], ["Si", 0.0038, 0.5029, 0.9982], ["Si", 0.1667, 0.8335, 0.9993], ["Si", 0.004, 0.0026, 0.9993], ["Si", 0.1672, 0.3338, 0.9986], ["Si", 0.3397, 0.6749, 0.0005], ["Si", 0.3375, 0.1685, 0.0017], ["Si", 0.5054, 0.5046, 0.9976], ["Si", 0.6684, 0.8326, 0.0013], ["Si", 0.5023, 0.0001, 0.0009], ["Si", 0.6688, 0.3352, 0.999], ["Si", 0.8326, 0.6679, 0.0002], ["Si", 0.8344, 0.1703, 0.9999], ["C", 0.1694, 0.6695, 0.0136], ["C", 0.3335, 0.9991, 0.0141], ["C", 0.1678, 0.1688, 0.0135], ["C", 0.335, 0.5016, 0.0119], ["C", 0.5045, 0.8357, 0.0155], ["C", 0.5033, 0.3377, 0.0136], ["C", 0.6679, 0.667, 0.0147], ["C", 0.8369, 0.0021, 0.0131], ["C", 0.6679, 0.1691, 0.0141], ["C", 0.8363, 0.5022, 0.013], ["C", 0.0013, 0.8356, 0.0134], ["C", 0.003, 0.3358, 0.0135], ["Si", 0.167, 0.6672, 0.056], ["Si", 0.3332, 0.9993, 0.0563], ["Si", 0.1662, 0.1671, 0.0562], ["Si", 0.3335, 0.5, 0.0554], ["Si", 0.5006, 0.8335, 0.0569], ["Si", 0.5011, 0.3348, 0.0559], ["Si", 0.6664, 0.6661, 0.0564], ["Si", 0.8342, 0.0004, 0.056], ["Si", 0.6669, 0.1674, 0.0562], ["Si", 0.8339, 0.5002, 0.0557], ["Si", 0.0002, 0.8338, 0.0561], ["Si", 0.0009, 0.3342, 0.0558], ["C", 0.1667, 0.5, 0.0703], ["C", 0.3333, 0.8333, 0.0703], ["C", 0.1667, 1.0, 0.0703], ["C", 0.3333, 0.3333, 0.0703], ["C", 0.5, 0.6667, 0.0703], ["C", 0.5, 0.1667, 0.0703], ["C", 0.6667, 0.5, 0.0703], ["C", 0.8333, 0.8333, 0.0703], ["C", 0.6667, 1.0, 0.0703], ["C", 0.8333, 0.3333, 0.0703], ["C", 0.0, 0.6667, 0.0703], ["C", 0.0, 0.1667, 0.0703], ["Si", 0.1667, 0.5, 0.1126], ["Si", 0.3333, 0.8333, 0.1126], ["Si", 0.1667, 1.0, 0.1126], ["Si", 0.3333, 0.3333, 0.1126], ["Si", 0.5, 0.6667, 0.1126], ["Si", 0.5, 0.1667, 0.1126], ["Si", 0.6667, 0.5, 0.1126], ["Si", 0.8333, 0.8333, 0.1126], ["Si", 0.6667, 1.0, 0.1126], ["Si", 0.8333, 0.3333, 0.1126], ["Si", 0.0, 0.6667, 0.1126], ["Si", 0.0, 0.1667, 0.1126], ["C", 0.1667, 0.6667, 0.1267], ["C", 0.3333, 0.0, 0.1267], ["C", 0.1667, 0.1667, 0.1267], ["C", 0.3333, 0.5, 0.1267], ["C", 0.5, 0.8333, 0.1267], ["C", 0.5, 0.3333, 0.1267], ["C", 0.6667, 0.6667, 0.1267], ["C", 0.8333, 0.0, 0.1267], ["C", 0.6667, 0.1667, 0.1267], ["C", 0.8333, 0.5, 0.1267], ["C", 0.0, 0.8333, 0.1267], ["C", 0.0, 0.3333, 0.1267], ["Si", 0.1667, 0.6667, 0.1689], ["Si", 0.3333, 0.0, 0.1689], ["Si", 0.1667, 0.1667, 0.1689], ["Si", 0.3333, 0.5, 0.1689], ["Si", 0.5, 0.8333, 0.1689], ["Si", 0.5, 0.3333, 0.1689], ["Si", 0.6667, 0.6667, 0.1689], ["Si", 0.8333, 0.0, 0.1689], ["Si", 0.6667, 0.1667, 0.1689], ["Si", 0.8333, 0.5, 0.1689], ["Si", 0.0, 0.8333, 0.1689], ["Si", 0.0, 0.3333, 0.1689], ["C", 1.0, 0.5, 0.1828], ["C", 0.1667, 0.8333, 0.1828], ["C", 0.0, 0.0, 0.1828], ["C", 0.1667, 0.3333, 0.1828], ["C", 0.3333, 0.6667, 0.1828], ["C", 0.3333, 0.1667, 0.1828], ["C", 0.5, 0.5, 0.1828], ["C", 0.6667, 0.8333, 0.1828], ["C", 0.5, 1.0, 0.1828], ["C", 0.6667, 0.3333, 0.1828], ["C", 0.8333, 0.6667, 0.1828], ["C", 0.8333, 0.1667, 0.1828], ["Si", 1.0, 0.5, 0.2252], ["Si", 0.1667, 0.8333, 0.2252], ["Si", 0.0, 0.0, 0.2252], ["Si", 0.1667, 0.3333, 0.2252], ["Si", 0.3333, 0.6667, 0.2252], ["Si", 0.3333, 0.1667, 0.2252], ["Si", 0.5, 0.5, 0.2252], ["Si", 0.6667, 0.8333, 0.2252], ["Si", 0.5, 1.0, 0.2252], ["Si", 0.6667, 0.3333, 0.2252], ["Si", 0.8333, 0.6667, 0.2252], ["Si", 0.8333, 0.1667, 0.2252], ["C", 0.1667, 0.6667, 0.2393], ["C", 0.3333, 0.0, 0.2393], ["C", 0.1667, 0.1667, 0.2393], ["C", 0.3333, 0.5, 0.2393], ["C", 0.5, 0.8333, 0.2393], ["C", 0.5, 0.3333, 0.2393], ["C", 0.6667, 0.6667, 0.2393], ["C", 0.8333, 0.0, 0.2393], ["C", 0.6667, 0.1667, 0.2393], ["C", 0.8333, 0.5, 0.2393], ["C", 0.0, 0.8333, 0.2393], ["C", 0.0, 0.3333, 0.2393], ["H", 0.1667, 0.6667, 0.2632], ["H", 0.3333, 0.0, 0.2632], ["H", 0.1667, 0.1667, 0.2632], ["H", 0.3333, 0.5, 0.2632], ["H", 0.5, 0.8333, 0.2632], ["H", 0.5, 0.3333, 0.2632], ["H", 0.6667, 0.6667, 0.2632], ["H", 0.8333, 0.0, 0.2632], ["H", 0.6667, 0.1667, 0.2632], ["H", 0.8333, 0.5, 0.2632], ["H", 0.0, 0.8333, 0.2632], ["H", 0.0, 0.3333, 0.2632], ["O", 0.4898, 0.1677, 0.6924], ["O", 0.639, 0.0168, 0.9171], ["Zn", 0.4896, 0.0872, 0.7755], ["Al", 0.6648, 0.6818, 0.6747], ["Zn", 0.8239, 0.9521, 0.8907], ["O", 0.971, 0.9607, 0.8556], ["O", 0.6546, 0.1693, 0.7483], ["O", 0.0094, 0.5026, 0.7463], ["Al", 0.5333, 0.1906, 0.8372], ["O", 0.1733, 0.9961, 0.8122], ["O", 0.8014, 0.6521, 0.8517], ["O", 0.9546, 0.4436, 0.8468], ["Al", 0.1451, 0.5946, 0.846], ["O", 0.0169, 0.004, 0.9603], ["Al", 0.6231, 0.513, 0.7345], ["O", 0.1466, 0.8293, 0.9623], ["O", 0.0013, 0.1591, 0.6923], ["Zn", 0.9783, 0.3215, 0.6797], ["Zn", 0.2617, 0.4954, 0.7825], ["O", 0.152, 0.548, 0.8082], ["O", 0.4495, 0.8741, 0.8717], ["O", 0.6744, 0.5223, 0.9103], ["O", 0.2928, 0.57, 0.86], ["O", 0.185, 0.8329, 0.6493], ["O", 0.2103, 0.245, 0.8547], ["Al", 0.325, 0.4317, 0.8458], ["O", 0.7712, 0.494, 0.7446], ["Al", 0.6528, 0.1669, 0.6757], ["O", 0.1622, 0.3252, 0.9601], ["O", 0.4875, 0.643, 0.6941], ["O", 0.8268, 0.6823, 0.9635], ["Al", 0.8237, 0.9387, 0.8273], ["O", 0.6705, 0.3343, 0.9628], ["O", 0.2217, 0.6542, 0.91], ["O", 0.3083, 0.6449, 0.649], ["O", 0.2045, 0.1231, 0.7547], ["O", 0.8174, 0.173, 0.6491], ["O", 0.6426, 0.6804, 0.7448], ["Al", 0.1592, 0.9636, 0.7707], ["Al", 0.1551, 0.1639, 0.6735], ["O", 0.7085, 0.0096, 0.8098], ["Al", 0.5303, 0.8547, 0.9452], ["O", 0.3353, 0.1877, 0.6485], ["O", 0.0428, 0.7945, 0.9105], ["Al", 0.3538, 0.1109, 0.9324], ["O", 0.6516, 0.1375, 0.8609], ["Zn", 0.8286, 0.5106, 0.6787], ["O", 0.0001, 0.6664, 0.7021], ["Al", 0.1022, 0.0949, 0.8316], ["O", 0.1716, 0.5123, 0.6931], ["Al", 0.3373, 0.2337, 0.88], ["Zn", 0.9823, 0.7895, 0.8702], ["O", 0.5244, 0.5224, 0.9614], ["Al", 0.6522, 0.5136, 0.8708], ["O", 0.5123, 0.7152, 0.9161], ["Al", 0.6889, 0.0356, 0.733], ["O", 0.6524, 0.3281, 0.6504], ["O", 0.3484, 0.4196, 0.8079], ["Al", 0.9578, 0.6401, 0.744], ["Al", 0.0924, 0.1673, 0.9362], ["O", 0.5004, 0.9839, 0.965], ["O", 0.4924, 0.2368, 0.8025], ["Al", 0.485, 0.3236, 0.6756], ["O", 0.95, 0.1473, 0.912], ["Al", 0.5897, 0.9601, 0.8416], ["Zn", 0.8247, 0.8561, 0.7569], ["Al", 0.8087, 0.1725, 0.9269], ["O", 0.4957, 0.0229, 0.6502], ["Al", 0.3852, 0.7036, 0.8898], ["O", 0.3178, 0.3227, 0.6953], ["O", 0.0065, 0.5241, 0.6508], ["Al", 0.1879, 0.7857, 0.9263], ["Al", 0.2747, 0.2795, 0.7355], ["O", 0.6573, 0.8215, 0.9644], ["Al", 0.8548, 0.1366, 0.7876], ["O", 0.8358, 0.0468, 0.7534], ["O", 0.4573, 0.4278, 0.8696], ["O", 0.3228, 0.632, 0.7471], ["O", 0.838, 0.8267, 0.8006], ["Zn", 0.3386, 0.835, 0.7369], ["Al", 0.5092, 0.0373, 0.8949], ["O", 0.4857, 0.499, 0.6493], ["O", 0.2345, 0.164, 0.9133], ["Al", 0.8061, 0.6542, 0.8112], ["O", 0.1583, 0.7666, 0.8494], ["O", 0.0171, 0.5086, 0.9621], ["Al", 0.8086, 0.3467, 0.7423], ["O", 0.8067, 0.811, 0.9182], ["O", 0.6859, 0.839, 0.6497], ["O", 0.1702, 0.3557, 0.7481], ["O", 0.6285, 0.4952, 0.6949], ["O", 0.3543, 0.696, 0.9637], ["O", 0.8659, 0.3071, 0.7842], ["Al", 0.2775, 0.9389, 0.8341], ["Al", 0.964, 0.472, 0.8027], ["Al", 0.6469, 0.6654, 0.9368], ["O", 0.9968, 0.025, 0.6484], ["O", 0.1825, 0.0233, 0.6902], ["O", 0.8107, 0.3277, 0.7003], ["O", 0.6936, 0.884, 0.8567], ["Al", 0.1629, 0.6773, 0.6745], ["O", 0.5387, 0.8761, 0.7418], ["Al", 0.6721, 0.3686, 0.9258], ["O", 0.8015, 0.3227, 0.9076], ["Al", 0.3298, 0.5085, 0.6721], ["Zn", 0.1874, 0.5219, 0.9453], ["O", 0.297, 0.8319, 0.6963], ["Al", 0.3305, 0.9968, 0.6772], ["Al", 0.4816, 0.3878, 0.791], ["O", 0.9783, 0.1217, 0.8116], ["O", 0.4582, 0.9963, 0.8213], ["O", 0.8389, 0.1744, 0.9641], ["O", 0.335, 0.1669, 0.9659], ["Al", 0.7962, 0.328, 0.8678], ["O", 0.7009, 0.0412, 0.6943], ["O", 0.8128, 0.8388, 0.696], ["Al", 0.1578, 0.4953, 0.7317], ["O", 0.51, 0.216, 0.9092], ["O", 0.2989, 0.9228, 0.7686], ["O", 0.9309, 0.6115, 0.7941], ["Al", 0.9513, 0.8248, 0.9404], ["O", 0.3667, 0.1032, 0.8599], ["Zn", 0.004, 0.8567, 0.6994], ["Al", 0.8356, 0.0031, 0.6761], ["O", 0.3417, 0.9532, 0.9167], ["O", 0.1842, 0.3398, 0.6494], ["O", 0.635, 0.5339, 0.8017], ["O", 0.0019, 0.8233, 0.7508], ["O", 0.6601, 0.3641, 0.8551], ["O", 0.7988, 0.6531, 0.6507], ["Al", 0.5021, 0.7058, 0.7311], ["O", 0.4568, 0.3856, 0.7512]]}, "structure_after_r2scan": {"lattice_angstrom": [[9.228, 5.328, 0.0], [-9.228, 5.328, 0.0], [0.0, 0.0, 44.724]], "sites_fractional": [["Si", 0.9991, 0.5011, 0.6135], ["Si", 0.1663, 0.8302, 0.6132], ["Si", 0.9966, 0.9991, 0.6123], ["Si", 0.1675, 0.3314, 0.6127], ["Si", 0.3274, 0.662, 0.6127], ["Si", 0.3314, 0.1668, 0.6119], ["Si", 0.4962, 0.5, 0.6118], ["Si", 0.6674, 0.8319, 0.6135], ["Si", 0.4966, 0.9983, 0.6134], ["Si", 0.6604, 0.3287, 0.6131], ["Si", 0.8249, 0.6604, 0.6142], ["Si", 0.828, 0.1656, 0.6122], ["C", 0.1639, 0.6649, 0.5982], ["C", 0.3308, 0.999, 0.599], ["C", 0.1644, 0.1646, 0.5983], ["C", 0.3304, 0.4983, 0.598], ["C", 0.4977, 0.8308, 0.6004], ["C", 0.4979, 0.3336, 0.5986], ["C", 0.6637, 0.6652, 0.5985], ["C", 0.8304, 0.9995, 0.5986], ["C", 0.6622, 0.1646, 0.5984], ["C", 0.8299, 0.4965, 0.5998], ["C", 0.9961, 0.8292, 0.6005], ["C", 0.9992, 0.3328, 0.6], ["Si", 0.166, 0.6662, 0.5564], ["Si", 0.3328, 0.9997, 0.5567], ["Si", 0.1663, 0.1663, 0.5563], ["Si", 0.3327, 0.4997, 0.5562], ["Si", 0.4997, 0.8328, 0.5572], ["Si", 0.4999, 0.3335, 0.5564], ["Si", 0.6663, 0.6665, 0.5565], ["Si", 0.8325, 0.9997, 0.5565], ["Si", 0.6656, 0.1662, 0.5564], ["Si", 0.8327, 0.4993, 0.557], ["Si", 0.9991, 0.8321, 0.5572], ["Si", 0.0001, 0.3335, 0.5569], ["C", 0.1667, 0.5, 0.5425], ["C", 0.3333, 0.8333, 0.5425], ["C", 0.1667, 1.0, 0.5425], ["C", 0.3333, 0.3333, 0.5425], ["C", 0.5, 0.6667, 0.5425], ["C", 0.5, 0.1667, 0.5425], ["C", 0.6667, 0.5, 0.5425], ["C", 0.8333, 0.8333, 0.5425], ["C", 0.6667, 1.0, 0.5425], ["C", 0.8333, 0.3333, 0.5425], ["C", 0.0, 0.6667, 0.5425], ["C", 0.0, 0.1667, 0.5425], ["Si", 0.1667, 0.5, 0.5001], ["Si", 0.3333, 0.8333, 0.5001], ["Si", 0.1667, 1.0, 0.5001], ["Si", 0.3333, 0.3333, 0.5001], ["Si", 0.5, 0.6667, 0.5001], ["Si", 0.5, 0.1667, 0.5001], ["Si", 0.6667, 0.5, 0.5001], ["Si", 0.8333, 0.8333, 0.5001], ["Si", 0.6667, 1.0, 0.5001], ["Si", 0.8333, 0.3333, 0.5001], ["Si", 0.0, 0.6667, 0.5001], ["Si", 0.0, 0.1667, 0.5001], ["C", 0.1667, 0.6667, 0.486], ["C", 0.3333, 0.0, 0.486], ["C", 0.1667, 0.1667, 0.486], ["C", 0.3333, 0.5, 0.486], ["C", 0.5, 0.8333, 0.486], ["C", 0.5, 0.3333, 0.486], ["C", 0.6667, 0.6667, 0.486], ["C", 0.8333, 0.0, 0.486], ["C", 0.6667, 0.1667, 0.486], ["C", 0.8333, 0.5, 0.486], ["C", 0.0, 0.8333, 0.486], ["C", 0.0, 0.3333, 0.486], ["Si", 0.1667, 0.6667, 0.4438], ["Si", 0.3333, 0.0, 0.4438], ["Si", 0.1667, 0.1667, 0.4438], ["Si", 0.3333, 0.5, 0.4438], ["Si", 0.5, 0.8333, 0.4438], ["Si", 0.5, 0.3333, 0.4438], ["Si", 0.6667, 0.6667, 0.4438], ["Si", 0.8333, 0.0, 0.4438], ["Si", 0.6667, 0.1667, 0.4438], ["Si", 0.8333, 0.5, 0.4438], ["Si", 0.0, 0.8333, 0.4438], ["Si", 0.0, 0.3333, 0.4438], ["C", 1.0, 0.5, 0.4299], ["C", 0.1667, 0.8333, 0.4299], ["C", 0.0, 0.0, 0.4299], ["C", 0.1667, 0.3333, 0.4299], ["C", 0.3333, 0.6667, 0.4299], ["C", 0.3333, 0.1667, 0.4299], ["C", 0.5, 0.5, 0.4299], ["C", 0.6667, 0.8333, 0.4299], ["C", 0.5, 1.0, 0.4299], ["C", 0.6667, 0.3333, 0.4299], ["C", 0.8333, 0.6667, 0.4299], ["C", 0.8333, 0.1667, 0.4299], ["Si", 1.0, 0.5, 0.3876], ["Si", 0.1667, 0.8333, 0.3876], ["Si", 0.0, 0.0, 0.3876], ["Si", 0.1667, 0.3333, 0.3876], ["Si", 0.3333, 0.6667, 0.3876], ["Si", 0.3333, 0.1667, 0.3876], ["Si", 0.5, 0.5, 0.3876], ["Si", 0.6667, 0.8333, 0.3876], ["Si", 0.5, 1.0, 0.3876], ["Si", 0.6667, 0.3333, 0.3876], ["Si", 0.8333, 0.6667, 0.3876], ["Si", 0.8333, 0.1667, 0.3876], ["C", 0.1667, 0.6667, 0.3734], ["C", 0.3333, 0.0, 0.3734], ["C", 0.1667, 0.1667, 0.3734], ["C", 0.3333, 0.5, 0.3734], ["C", 0.5, 0.8333, 0.3734], ["C", 0.5, 0.3333, 0.3734], ["C", 0.6667, 0.6667, 0.3734], ["C", 0.8333, 0.0, 0.3734], ["C", 0.6667, 0.1667, 0.3734], ["C", 0.8333, 0.5, 0.3734], ["C", 0.0, 0.8333, 0.3734], ["C", 0.0, 0.3333, 0.3734], ["H", 0.1667, 0.6667, 0.3495], ["H", 0.3333, 0.0, 0.3495], ["H", 0.1667, 0.1667, 0.3495], ["H", 0.3333, 0.5, 0.3495], ["H", 0.5, 0.8333, 0.3495], ["H", 0.5, 0.3333, 0.3495], ["H", 0.6667, 0.6667, 0.3495], ["H", 0.8333, 0.0, 0.3495], ["H", 0.6667, 0.1667, 0.3495], ["H", 0.8333, 0.5, 0.3495], ["H", 0.0, 0.8333, 0.3495], ["H", 0.0, 0.3333, 0.3495], ["Si", 0.0088, 0.5093, 0.9974], ["Si", 0.1725, 0.8381, 0.0009], ["Si", 0.0019, 0.9962, 0.9994], ["Si", 0.1666, 0.3277, 0.9986], ["Si", 0.336, 0.6725, 0.0002], ["Si", 0.3391, 0.1682, 0.001], ["Si", 0.506, 0.5035, 0.9979], ["Si", 0.6654, 0.8324, 0.0008], ["Si", 0.5016, 0.0021, 0.0022], ["Si", 0.6695, 0.3334, 0.9989], ["Si", 0.8334, 0.6665, 0.0012], ["Si", 0.8339, 0.1679, 0.9993], ["C", 0.1703, 0.6707, 0.0143], ["C", 0.3358, 0.0019, 0.0157], ["C", 0.1674, 0.1649, 0.0132], ["C", 0.3337, 0.4997, 0.0114], ["C", 0.502, 0.8349, 0.0151], ["C", 0.5041, 0.3372, 0.0135], ["C", 0.6679, 0.668, 0.0147], ["C", 0.8361, 0.0002, 0.0128], ["C", 0.6692, 0.168, 0.0144], ["C", 0.8377, 0.5007, 0.0128], ["C", 0.0028, 0.8335, 0.0141], ["C", 0.0036, 0.3368, 0.0119], ["Si", 0.1669, 0.6672, 0.0563], ["Si", 0.3336, 0.0001, 0.057], ["Si", 0.1663, 0.1663, 0.056], ["Si", 0.3331, 0.4995, 0.0553], ["Si", 0.5001, 0.8333, 0.0568], ["Si", 0.5012, 0.3345, 0.0558], ["Si", 0.6664, 0.6664, 0.0564], ["Si", 0.8338, 0.9997, 0.0558], ["Si", 0.6671, 0.1671, 0.0563], ["Si", 0.8343, 0.4997, 0.0556], ["Si", 0.0005, 0.8335, 0.0564], ["Si", 0.0008, 0.3346, 0.0553], ["C", 0.1667, 0.5, 0.0703], ["C", 0.3333, 0.8333, 0.0703], ["C", 0.1667, 1.0, 0.0703], ["C", 0.3333, 0.3333, 0.0703], ["C", 0.5, 0.6667, 0.0703], ["C", 0.5, 0.1667, 0.0703], ["C", 0.6667, 0.5, 0.0703], ["C", 0.8333, 0.8333, 0.0703], ["C", 0.6667, 1.0, 0.0703], ["C", 0.8333, 0.3333, 0.0703], ["C", 0.0, 0.6667, 0.0703], ["C", 0.0, 0.1667, 0.0703], ["Si", 0.1667, 0.5, 0.1126], ["Si", 0.3333, 0.8333, 0.1126], ["Si", 0.1667, 1.0, 0.1126], ["Si", 0.3333, 0.3333, 0.1126], ["Si", 0.5, 0.6667, 0.1126], ["Si", 0.5, 0.1667, 0.1126], ["Si", 0.6667, 0.5, 0.1126], ["Si", 0.8333, 0.8333, 0.1126], ["Si", 0.6667, 1.0, 0.1126], ["Si", 0.8333, 0.3333, 0.1126], ["Si", 0.0, 0.6667, 0.1126], ["Si", 0.0, 0.1667, 0.1126], ["C", 0.1667, 0.6667, 0.1267], ["C", 0.3333, 0.0, 0.1267], ["C", 0.1667, 0.1667, 0.1267], ["C", 0.3333, 0.5, 0.1267], ["C", 0.5, 0.8333, 0.1267], ["C", 0.5, 0.3333, 0.1267], ["C", 0.6667, 0.6667, 0.1267], ["C", 0.8333, 0.0, 0.1267], ["C", 0.6667, 0.1667, 0.1267], ["C", 0.8333, 0.5, 0.1267], ["C", 0.0, 0.8333, 0.1267], ["C", 0.0, 0.3333, 0.1267], ["Si", 0.1667, 0.6667, 0.1689], ["Si", 0.3333, 0.0, 0.1689], ["Si", 0.1667, 0.1667, 0.1689], ["Si", 0.3333, 0.5, 0.1689], ["Si", 0.5, 0.8333, 0.1689], ["Si", 0.5, 0.3333, 0.1689], ["Si", 0.6667, 0.6667, 0.1689], ["Si", 0.8333, 0.0, 0.1689], ["Si", 0.6667, 0.1667, 0.1689], ["Si", 0.8333, 0.5, 0.1689], ["Si", 0.0, 0.8333, 0.1689], ["Si", 0.0, 0.3333, 0.1689], ["C", 1.0, 0.5, 0.1828], ["C", 0.1667, 0.8333, 0.1828], ["C", 0.0, 0.0, 0.1828], ["C", 0.1667, 0.3333, 0.1828], ["C", 0.3333, 0.6667, 0.1828], ["C", 0.3333, 0.1667, 0.1828], ["C", 0.5, 0.5, 0.1828], ["C", 0.6667, 0.8333, 0.1828], ["C", 0.5, 1.0, 0.1828], ["C", 0.6667, 0.3333, 0.1828], ["C", 0.8333, 0.6667, 0.1828], ["C", 0.8333, 0.1667, 0.1828], ["Si", 1.0, 0.5, 0.2252], ["Si", 0.1667, 0.8333, 0.2252], ["Si", 0.0, 0.0, 0.2252], ["Si", 0.1667, 0.3333, 0.2252], ["Si", 0.3333, 0.6667, 0.2252], ["Si", 0.3333, 0.1667, 0.2252], ["Si", 0.5, 0.5, 0.2252], ["Si", 0.6667, 0.8333, 0.2252], ["Si", 0.5, 1.0, 0.2252], ["Si", 0.6667, 0.3333, 0.2252], ["Si", 0.8333, 0.6667, 0.2252], ["Si", 0.8333, 0.1667, 0.2252], ["C", 0.1667, 0.6667, 0.2393], ["C", 0.3333, 0.0, 0.2393], ["C", 0.1667, 0.1667, 0.2393], ["C", 0.3333, 0.5, 0.2393], ["C", 0.5, 0.8333, 0.2393], ["C", 0.5, 0.3333, 0.2393], ["C", 0.6667, 0.6667, 0.2393], ["C", 0.8333, 0.0, 0.2393], ["C", 0.6667, 0.1667, 0.2393], ["C", 0.8333, 0.5, 0.2393], ["C", 0.0, 0.8333, 0.2393], ["C", 0.0, 0.3333, 0.2393], ["H", 0.1667, 0.6667, 0.2632], ["H", 0.3333, 0.0, 0.2632], ["H", 0.1667, 0.1667, 0.2632], ["H", 0.3333, 0.5, 0.2632], ["H", 0.5, 0.8333, 0.2632], ["H", 0.5, 0.3333, 0.2632], ["H", 0.6667, 0.6667, 0.2632], ["H", 0.8333, 0.0, 0.2632], ["H", 0.6667, 0.1667, 0.2632], ["H", 0.8333, 0.5, 0.2632], ["H", 0.0, 0.8333, 0.2632], ["H", 0.0, 0.3333, 0.2632], ["O", 0.4887, 0.1437, 0.6929], ["O", 0.628, 0.9912, 0.9171], ["Zn", 0.4958, 0.0555, 0.7753], ["Al", 0.6584, 0.6627, 0.6741], ["Zn", 0.842, 0.9318, 0.8895], ["O", 0.9724, 0.9124, 0.8576], ["O", 0.6666, 0.1485, 0.7483], ["O", 0.993, 0.4548, 0.7454], ["Al", 0.5372, 0.1503, 0.8364], ["O", 0.1792, 0.955, 0.8142], ["O", 0.8106, 0.6102, 0.8522], ["O", 0.955, 0.4098, 0.8488], ["Al", 0.1441, 0.5512, 0.8476], ["O", 0.0104, 0.9847, 0.961], ["Al", 0.6155, 0.4863, 0.7343], ["O", 0.1832, 0.8516, 0.9635], ["O", 0.0018, 0.1428, 0.6928], ["Zn", 0.9816, 0.3048, 0.6773], ["Zn", 0.2538, 0.4539, 0.7843], ["O", 0.1491, 0.5146, 0.8091], ["O", 0.4448, 0.833, 0.8695], ["O", 0.6838, 0.4805, 0.9083], ["O", 0.2899, 0.523, 0.8614], ["O", 0.1862, 0.8228, 0.6495], ["O", 0.2185, 0.1943, 0.8571], ["Al", 0.3247, 0.3818, 0.8486], ["O", 0.7639, 0.4672, 0.7437], ["Al", 0.6535, 0.1454, 0.6748], ["O", 0.1593, 0.3056, 0.9599], ["O", 0.4843, 0.6265, 0.6951], ["O", 0.8303, 0.6764, 0.9651], ["Al", 0.8249, 0.8921, 0.8285], ["O", 0.6715, 0.3245, 0.9632], ["O", 0.2016, 0.6008, 0.9091], ["O", 0.3045, 0.6368, 0.6492], ["O", 0.2045, 0.0937, 0.7571], ["O", 0.8135, 0.1664, 0.6488], ["O", 0.6346, 0.6507, 0.7464], ["Al", 0.1625, 0.9333, 0.7725], ["Al", 0.157, 0.1461, 0.6742], ["O", 0.7077, 0.9547, 0.8095], ["Al", 0.5026, 0.8456, 0.9431], ["O", 0.3318, 0.1772, 0.649], ["O", 0.04, 0.7556, 0.9148], ["Al", 0.3567, 0.0303, 0.9434], ["O", 0.6563, 0.0983, 0.8599], ["Zn", 0.827, 0.4971, 0.6772], ["O", 0.9992, 0.6409, 0.7033], ["Al", 0.1049, 0.0487, 0.8344], ["O", 0.1705, 0.4936, 0.6935], ["Al", 0.3455, 0.1842, 0.8855], ["Zn", 0.988, 0.7408, 0.8729], ["O", 0.5231, 0.5216, 0.9619], ["Al", 0.6542, 0.4723, 0.8701], ["O", 0.4967, 0.6936, 0.9175], ["Al", 0.6955, 0.0097, 0.7334], ["O", 0.6428, 0.3146, 0.6502], ["O", 0.3405, 0.3762, 0.8098], ["Al", 0.9528, 0.605, 0.7477], ["Al", 0.0985, 0.1409, 0.9359], ["O", 0.4867, 0.9899, 0.9655], ["O", 0.4902, 0.1992, 0.8025], ["Al", 0.4826, 0.2979, 0.6767], ["O", 0.949, 0.1187, 0.9128], ["Al", 0.5941, 0.9206, 0.8415], ["Zn", 0.8208, 0.8208, 0.7591], ["Al", 0.8019, 0.1372, 0.9263], ["O", 0.4957, 0.0085, 0.65], ["Al", 0.3718, 0.6668, 0.8897], ["O", 0.3175, 0.2942, 0.6968], ["O", 0.0054, 0.514, 0.6506], ["Al", 0.1667, 0.7188, 0.9339], ["Al", 0.2735, 0.2473, 0.7365], ["O", 0.6407, 0.8203, 0.964], ["Al", 0.8576, 0.0944, 0.7901], ["O", 0.8366, 0.0121, 0.7546], ["O", 0.4585, 0.3815, 0.8718], ["O", 0.3159, 0.6041, 0.7481], ["O", 0.8402, 0.7826, 0.8016], ["Zn", 0.3358, 0.807, 0.7364], ["Al", 0.4929, 0.9977, 0.8925], ["O", 0.4881, 0.5055, 0.649], ["O", 0.2183, 0.1096, 0.9146], ["Al", 0.8049, 0.6106, 0.8122], ["O", 0.1591, 0.7246, 0.8507], ["O", 0.0458, 0.5413, 0.9608], ["Al", 0.7988, 0.323, 0.7365], ["O", 0.796, 0.7868, 0.9187], ["O", 0.6892, 0.8294, 0.65], ["O", 0.1715, 0.3272, 0.7486], ["O", 0.6214, 0.4729, 0.6947], ["O", 0.3388, 0.6923, 0.9632], ["O", 0.8639, 0.2581, 0.7925], ["Al", 0.2847, 0.8947, 0.8353], ["Al", 0.9591, 0.4301, 0.8052], ["Al", 0.632, 0.6714, 0.9386], ["O", 0.9976, 0.0147, 0.6487], ["O", 0.1794, 0.0015, 0.6909], ["O", 0.8037, 0.3079, 0.6968], ["O", 0.6994, 0.8498, 0.8583], ["Al", 0.1581, 0.6593, 0.6749], ["O", 0.5387, 0.8539, 0.7422], ["Al", 0.6604, 0.3262, 0.9254], ["O", 0.7933, 0.2832, 0.9076], ["Al", 0.3304, 0.5041, 0.6712], ["Zn", 0.1861, 0.4843, 0.9435], ["O", 0.2956, 0.811, 0.6963], ["Al", 0.3273, 0.9741, 0.6774], ["Al", 0.4778, 0.3513, 0.7924], ["O", 0.9792, 0.0728, 0.814], ["O", 0.4642, 0.9598, 0.8202], ["O", 0.8336, 0.166, 0.9636], ["O", 0.3412, 0.1562, 0.9654], ["Al", 0.7939, 0.2883, 0.868], ["O", 0.7057, 0.0224, 0.6946], ["O", 0.8119, 0.8158, 0.6965], ["Al", 0.1534, 0.4634, 0.732], ["O", 0.4899, 0.1617, 0.9124], ["O", 0.3025, 0.8949, 0.7685], ["O", 0.9246, 0.5667, 0.7926], ["Al", 0.9432, 0.8049, 0.9396], ["O", 0.3786, 0.0532, 0.8629], ["Zn", 0.0044, 0.8318, 0.7023], ["Al", 0.8388, 0.9806, 0.6769], ["O", 0.3478, 0.8819, 0.9198], ["O", 0.1857, 0.3329, 0.6499], ["O", 0.6276, 0.4953, 0.8058], ["O", 0.004, 0.7922, 0.7524], ["O", 0.6588, 0.3217, 0.854], ["O", 0.7947, 0.6382, 0.6505], ["Al", 0.4971, 0.6806, 0.7327], ["O", 0.4555, 0.3556, 0.7525]]}, "definitions": "The barrier for holes is the channel's valence edge less the insulator's, and that for electrons is the insulator's conduction edge less the channel's. By our own rule, the glass's valence edge passes over one filled level for every 20 anions, which in oxides usually puts it 0.2 to 0.7 eV under the highest, and with nitrogen can put it further. Its conduction edge passes over up to as many empty levels that are spread over fewer than ten atoms.", "run_times": ["r²SCAN and HSE06 on the channel's crystal (8 atoms): 8 s on 16 vCPUs (Intel Xeon).", "melt, quench and vibrations of the glass with PET-MAD, 6 runs (132 atoms): 2,350 to 3,470 s each on 4 vCPUs (AMD EPYC).", "r²SCAN relaxation of the glass in the DFT code, 6 runs (132 atoms): 108 to 522 s each on 16 vCPUs (AMD EPYC, Intel Xeon).", "levels of the glass in the DFT code, once with HSE06 and twice with dielectric-dependent PBE0, 6 runs (132 atoms): 245 to 534 s each on 16 vCPUs (AMD EPYC, Intel Xeon).", "melt and quench of the insulator on the channel with PET-MAD, 10 runs (300 atoms): 749 to 1,697 s each on 16 vCPUs (AMD EPYC, Intel Xeon).", "r²SCAN relaxation of the stack in the DFT code, 10 runs (396 atoms): 155 to 373 s each on 16 vCPUs (AMD EPYC, Intel Xeon)."]}